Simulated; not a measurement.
{"formula": "TcI3Br", "space_group": "P2_1/m", "property": "Bader charges", "method": {"name": "r²SCAN+rVV10, with Bader's analysis of the density", "program": "our DFT code", "known_error": "In our tests on over 100 crystals, our DFT code's and VASP's mean charges of an element differed by 0.01 e in the median, and by about 0.3 e at most, in perchlorates, where our DFT code's match a calculation with all the electrons."}, "notes": ["Sites are numbered by element in the order of the structure's list, and are given only where an element's atoms differ by 0.05 e or more.", "A Bader charge is not an oxidation state: in a salt it's usually smaller, and in an alloy it also counts how the atoms share the space.", "Our own script averages the atoms' charges, and gives any maximum of the density on a bond between two like atoms of a non-metal or metalloid to those atoms.", "The values leave out spin–orbit coupling.", "The remaining notes are on the crystal's structure and ground state.", "A non-collinear magnetic order, of which none was calculated, may be lower.", "Without a U, the gap in r²SCAN+rVV10 of a compound with moments on an open d shell can be several times too narrow.", "With spin–orbit coupling a gap in r²SCAN+rVV10 is usually too narrow, so it needn't be nearer the real one than the gap without.", "r²SCAN+rVV10 can choose the wrong magnetic order, or give one to a crystal that really has none."], "caution": "The crystal's structure or ground state is in some doubt; see the notes after the results.", "structure": {"cell": {"a": 6.465, "b": 7.794, "c": 6.674, "beta": 96.24}, "sites": [["Tc", "2e", 0.0017, 0.25, 0.0014], ["I", "2e", 0.2977, 0.25, 0.3135], ["I", "4f", 0.2121, -0.0001, 0.8137], ["Br", "2e", 0.727, 0.25, 0.711]], "relaxed_in": "r²SCAN+rVV10", "starting_structure": "a calculated one from the Alexandria database"}, "values": {"mean_charges_e": {"Tc": 1.05, "I": -0.2, "Br": -0.44}, "charges_of_unlike_sites_e": {"I1": -0.27, "I2": -0.16}, "mean_basin_volumes_Å3": {"Tc": 15.6, "I": 39.1, "Br": 34.3}}, "ground_state": {"method": "r²SCAN+rVV10", "program": "our DFT code", "energy_above_hull_meV_per_atom": 38, "magnetic_order": "antiferromagnetic"}, "notes_on_the_results": {"notes": ["The remaining notes are on the crystal's structure and ground state.", "In its magnetic order, a distortion strains the crystal by up to 0.6% and shifts atoms by up to 0.06 Å, which is averaged out in the structure that is given.", "The ground state's band edges weren't searched for again with spin–orbit coupling, so its gap with that may be too wide."]}, "run_times": {"this_property": ["Our DFT code, r²SCAN+rVV10 single point with Bader charges (20 atoms, 144 k-points, spin-polarised): 4.3 min on 16 vCPUs (Intel Xeon)."]}}